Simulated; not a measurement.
{"formula": "La2In", "space_group": "P-6m2", "property": "surface energy and work function", "of": {"face": "(1 0 -1 0)", "terminations": ["half a plane of La, with LaIn at 1.65 Å beneath it as cut", "half a plane of La, with LaIn at 1.65 Å beneath it as cut"]}, "method": {"name": "r²SCAN on a slab", "program": "dft", "known_error": "In our r²SCAN tests on four faces of Fe and Ni, work functions were 0.25 to 1.0 eV too low, and Fe's mean surface energy matched measurement; other magnets' are untested."}, "notes": ["The slab was started in the crystal's magnetic order, and no other was tried at the face.", "The surface stress is rough: in our test on one face of a metal, it went from 0.8 to 1.9 N/m with the mesh and the thickness.", "The moments are sizes, for each element's outermost atoms, however deep those lie. Each is within a sphere whose radius is about 0.4 of its atom's shortest bond, so a change in that bond at the face changes the value by that alone.", "The cut leaves half of one plane on each side, and a face that ends in a whole plane can have very different values.", "The cut breaks 19.8 La–In (3.29 to 3.82 Å) and 17.3 La–La (3.23 to 3.82 Å) bonds per nm², for the two new faces together.", "The slab's two sides end in the same planes, but their atoms may lie differently, so its energy and stress are their means, and any pair of numbers has one for each.", "The slab is bare and stoichiometric. A learned potential (PET-OMat) chose its cut and starting positions, from which r²SCAN relaxed it, with its middle held. A reconstruction may have been missed, and no other thickness was tried."], "caution": "Some of these results are doubtful; see the notes after them.", "structure": {"cell": {"a": 5.706, "c": 7.082}, "sites": [["La", "1a", 0, 0, 0], ["La", "1d", "1/3", "2/3", 0.5], ["La", "2i", "2/3", "1/3", 0.2278], ["In", "1b", 0, 0, 0.5], ["In", "1c", "1/3", "2/3", 0]], "relaxed_in": "r²SCAN", "starting_structure": "a calculated one from the Materials Project", "slab": {"atoms": 36, "thickness_A": 14.8, "surface_cell": {"a": 5.71, "b": 14.16, "gamma": 90.0}}}, "values": {"mean_surface_energy_J_per_m2": 0.88, "work_function_eV": [2.74, 2.73], "mean_tensile_surface_stress_averaged_over_directions_N_per_m": 0.8, "outer_atoms_move_out_from_slab_middle_A": [{"La": -0.61}, {"La": -0.59}], "moment_within_spheres_of_topmost_atoms_μB": [{"La": 0.11}, {"La": 0.12}], "their_moment_within_spheres_in_the_crystal_μB": [{"La": 0.34}, {"La": 0.34}]}, "ground_state": {"method": "r²SCAN", "program": "dft", "energy_above_hull_meV_per_atom": 7, "magnetic_order": "antiferromagnetic"}, "notes_on_the_results": {"notes": ["Those differ slightly, which adds to the error of any difference between the runs, and can by itself fail a check.", "Relaxed in a learned potential, the crystal itself gains a little by distorting, which may have lowered this surface energy by up to 0.05 J/m².", "Another cut of this face gives 0.91 J/m², as the mean of its two sides.", "The remaining notes are on the crystal's structure and ground state.", "The crystal's relaxation began in space group P6_3/mmc with 6 atoms in the primitive cell, and didn't keep that symmetry.", "DFT often gives a metal weak moments that the real one lacks, so this one's may not be real."]}, "run_times": {"this_property": ["The learned potential PET-OMat, first guess at the structure, which DFT may not use (12 atoms): 9 s on 4 vCPUs (AMD EPYC).", "The learned potential PET-OMat, screening and relaxations of candidate slabs, 3 runs (at most 96 atoms): from 68 s (1 face) to 7.1 min (13 faces) on 16 vCPUs (AMD EPYC), summing to 10 min.", "r²SCAN relaxation in a fixed cell, 5 runs (spin-polarised, cell with vacuum): from 54 s (12 atoms, 49 k-points, 5 steps) to 9.8 min (36 atoms, 21 k-points, 6 steps) on 16 vCPUs (AMD EPYC), summing to 20 min.", "r²SCAN single point, 9 runs (spin-polarised): from 27 s (12 atoms, 500 k-points) to 9.2 min (36 atoms, 40 k-points, cell with vacuum) on 16 vCPUs (AMD EPYC), summing to 30 min.", "r²SCAN relaxation in a fixed cell, with its SCF unconverged (24 atoms, 28 k-points, spin-polarised, cell with vacuum): 22 min on 16 vCPUs (AMD EPYC).", "r²SCAN relaxation in a fixed cell (24 atoms, 28 k-points, spin-polarised, cell with vacuum, 8 steps): 90 min on 32 vCPUs (AMD EPYC).", "Together these used 70 vCPU-hours.", "These runs were for 5 cuts of its faces together."]}}